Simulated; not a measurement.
{"formula": "Ba2MnReO6", "space_group": "Fm-3m", "property": "electric field gradients and quadrupole couplings", "method": {"name": "r²SCAN+U (U = 1.7 eV on Mn)", "program": "dft", "known_error": "In our tests on 74 crystals, none a known magnet or with a U, 83 quadrupole couplings lay typically 10% from the measured ones, but small ones can be far off, and in four salts with nearly degenerate d orbitals Fe's Mössbauer splittings were mostly 1.6 to 3 times too large."}, "notes": ["The gradients are for atoms at rest. Vzz is the tensor's principal value of largest size. A coupling is the size of eQVzz/h, for the isotope's tabulated quadrupole moment Q (Stone, IAEA, INDC(NDS)-0833, 2021).", "Spin–orbit coupling is left out, which can move the gradients at and beside Re. In our tests it moved some heavy elements' by next to nothing, and Bi's in Bi₂Se₃ by over half.", "The gradients are those of the magnetic state, whose order, uneven filling of the orbitals or slight distortion can give a site a gradient or an asymmetry that the structure's symmetry forbids. Where it makes a site's atoms differ, the largest is given. An NQR line leaves out the hyperfine field of that order, which would split it.", "The remaining notes are on the crystal's structure and ground state.", "The magnetic orders were compared without spin–orbit coupling, which is strong on Re, and can change which is lowest.", "r²SCAN+U can choose the wrong magnetic order, or give one to a crystal that really has none."], "caution": "The crystal's structure or ground state is in some doubt; see the notes after the results.", "structure": {"cell": {"a": 8.183}, "sites": [["Ba", "8c", 0.25, 0.25, 0.25], ["Mn", "4a", 0, 0, 0], ["Re", "4b", 0.5, 0.5, 0.5], ["O", "24e", 0.2652, 0, 0]], "relaxed_in": "r²SCAN+U (U = 1.7 eV on Mn)", "starting_structure": "a calculated one from the Materials Project"}, "values": {"sites": {"Ba": {"Vzz_1e21_V_per_m2": 0.0}, "Mn": {"Vzz_1e21_V_per_m2": 0.0}, "Re": {"Vzz_1e21_V_per_m2": 0.0}, "O": {"Vzz_1e21_V_per_m2": 3.34, "asymmetry": 0.0, "Vzz_axis": "along ⟨100⟩ (towards a neighbouring Re)", "isotope": "17O", "quadrupole_coupling_size_MHz": 2.07, "highest_NQR_line_MHz": 0.621}}}, "ground_state": {"method": "r²SCAN+U", "program": "dft", "energy_above_hull_meV_per_atom": 0, "magnetic_order": "ferrimagnetic"}, "notes_on_the_results": {"notes": ["Among the atoms of O, Vzz lies along 3 different directions.", "By Löwdin's projections, O's p orbital along the axis of Vzz holds 1.62 electrons, and the two across it 1.68 each on average. These counts move charge from anions to cations, so they compare only between sites with like neighbours, and to about 0.03 electron. In our tests an imbalance of under 0.2 electron followed the gradient poorly.", "The remaining notes are on the crystal's structure and ground state.", "The electrons with a U may settle in several states, and this is the lowest that a search found in this cell.", "The crystal comes out as a metal with its U, which suits insulators: a U favours moments, and an order of charges or orbitals that would open a gap can be missed."]}, "run_times": {"this_property": ["r²SCAN+U single point with electric field gradients (10 atoms, 14×14×14 k-mesh, spin-polarised): 19 s on 16 vCPUs (AMD EPYC).", "r²SCAN+U single point with electric field gradients (10 atoms, 11×11×11 k-mesh, spin-polarised): 38 s on 4 vCPUs (AMD EPYC).", "r²SCAN+U single point (10 atoms, 9×9×9 k-mesh, spin-polarised): 30 s on 4 vCPUs (AMD EPYC).", "Together these used 9.6 vCPU-minutes."]}}